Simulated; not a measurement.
{"formula": "Ru5RhAl6", "space_group": "Cmmm", "property": "Bader charges", "method": {"name": "r²SCAN, with Bader's analysis of the density", "program": "our DFT code", "known_error": "In our tests on over 100 crystals, our DFT code's and VASP's mean charges of an element differed by 0.01 e in the median, and by about 0.3 e at most, in perchlorates, where our DFT code's match a calculation with all the electrons."}, "notes": ["Sites are numbered by element in the order of the structure's list, and are given only where an element's atoms differ by 0.05 e or more.", "A Bader charge is not an oxidation state: in a salt it's usually smaller, and in an alloy it also counts how the atoms share the space.", "Our own script averages the atoms' charges, and gives any maximum of the density on a bond between two like atoms of a non-metal or metalloid to those atoms.", "Electrons between the atoms, as in an electride, count as an atom's unless the density has a maximum there."], "values": {"mean_charges_e": {"Ru": -2.09, "Rh": -1.99, "Al": 2.07}, "charges_of_unlike_sites_e": {"Ru1": -2.02, "Ru2": -2.11, "Ru3": -2.1}, "mean_basin_volumes_Å3": {"Ru": 21.6, "Rh": 21.0, "Al": 4.9}}, "structure": {"cell": {"a": 4.214, "b": 12.643, "c": 5.963}, "sites": [["Ru", "2a", 0, 0, 0], ["Ru", "4i", 0, 0.3341, 0], ["Ru", "4j", 0, 0.3339, 0.5], ["Rh", "2d", 0, 0, 0.5], ["Al", "4l", 0, 0.5, 0.2499], ["Al", "8n", 0, 0.1676, 0.25]], "relaxed_in": "r²SCAN", "starting_structure": "a calculated one from the Alexandria database"}, "ground_state": {"method": "r²SCAN", "program": "our DFT code", "energy_above_hull_meV_per_atom": 2, "magnetic_order": "none"}, "run_times": {"this_property": ["Our DFT code, r²SCAN single point with Bader charges (12 atoms, 540 k-points): 36 s on 4 vCPUs (AMD EPYC)."]}}